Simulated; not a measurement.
{"formula": "RbTlCaBr6", "space_group": "P-31c", "property": "electric field gradients and quadrupole couplings", "method": {"name": "r²SCAN+rVV10", "program": "dft", "known_error": "In our tests on 74 crystals, 83 quadrupole couplings of various elements lay typically 10% from the measured ones, and within 25% four times in five, though small ones can be far off."}, "notes": ["The gradients are for atoms at rest. Vzz is the tensor's principal value of largest size. A coupling is the size of eQVzz/h, for the isotope's tabulated quadrupole moment Q (Stone, IAEA, INDC(NDS)-0833, 2021).", "Spin–orbit coupling is left out, which can move the gradients at and beside Tl. In our tests it moved some heavy elements' by next to nothing, and Bi's in Bi₂Se₃ by over half.", "We haven't compared a gradient at Tl with measurement, so the known error doesn't cover it.", "The remaining notes are on the crystal's structure and ground state.", "The gap of a halide in r²SCAN+rVV10 is typically 25 to 35% too narrow, by our tests.", "With spin–orbit coupling a gap in r²SCAN+rVV10 is usually too narrow, so it needn't be nearer the real one than the gap without."], "values": {"sites": {"Rb": {"Vzz_1e21_V_per_m2": -0.63, "asymmetry": 0.0, "isotope": "87Rb", "quadrupole_coupling_size_MHz": 2.03, "highest_NQR_line_MHz": 1.02}, "Tl": {"Vzz_1e21_V_per_m2": -1.82, "asymmetry": 0.0}, "Ca": {"Vzz_1e21_V_per_m2": 0.21, "asymmetry": 0.0, "isotope": "43Ca", "quadrupole_coupling_size_MHz": 0.204, "highest_NQR_line_MHz": 0.044}, "Br": {"Vzz_1e21_V_per_m2": 26.2, "asymmetry": 0.37, "Vzz_axis": "towards a neighbouring Tl", "isotope": "79Br", "quadrupole_coupling_size_MHz": 196, "highest_NQR_line_MHz": 100}}}, "structure": {"cell": {"a": 7.332, "c": 14.294}, "sites": [["Rb", "2b", 0, 0, 0], ["Tl", "2c", "1/3", "2/3", 0.25], ["Ca", "2d", "2/3", "1/3", 0.25], ["Br", "12i", 0.0121, 0.3818, 0.1355]], "relaxed_in": "r²SCAN+rVV10", "starting_structure": "a calculated one from the Alexandria database"}, "ground_state": {"method": "r²SCAN+rVV10", "program": "dft", "energy_above_hull_meV_per_atom": 29, "magnetic_order": "none"}, "notes_on_the_results": {"notes": ["By Löwdin's projections, Br's p orbital along the axis of Vzz holds 1.65 electrons, and the two across it 1.90 each on average. These counts move charge from anions to cations, so they compare only between sites with like neighbours, and to about 0.03 electron. In our tests such counts followed large changes of a gradient, but not always those of about 10%."]}, "run_times": {"this_property": ["r²SCAN+rVV10 single point with electric field gradients (18 atoms, 75 k-points): 7 s on 16 vCPUs (AMD EPYC).", "r²SCAN+rVV10 single point (18 atoms, 75 k-points): 16 s on 16 vCPUs (Intel Xeon).", "Together these used 6.1 vCPU-minutes."]}}